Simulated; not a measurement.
{"formula": "Sr3AlSb3", "space_group": "Cmce", "property": "Seebeck coefficient against doping and temperature", "of": {"carriers": "holes"}, "method": {"name": "Boltzmann equation at a constant relaxation time, on r²SCAN's bands with spin–orbit coupling and without rVV10", "program": "The DFT code and BoltzTraP2 26.3.1", "known_error": "In our tests on 18 doped crystals with gaps under 1 eV in r²SCAN, it missed 76 measured coefficients by 24 μV/K in the median, and nine in ten by under 100. Our checks add no k-points between the lines that a note describes, so a value can occasionally be off by several times what they show, above all where many bands cross near an edge, as in a supercell."}, "notes": ["Each mass is that of one parabolic band with as many holes and the same conductivity or Seebeck coefficient. Those are of the holes alone, and count the undoped crystal's own among them.", "The values without an axis are for grains of all orientations side by side.", "While one sign of carrier conducts, the coefficient depends on how the relaxation time changes with energy, and not on its length. The second set of values has scattering in proportion to the density of states, which in doped crystals missed measurements by more, nearly always falling short, and sometimes had the wrong sign.", "The highest power factor is sought among the dopings of 10¹⁷ to 10²¹ per cm³ that give the coefficient the carriers' own sign, and leave the Fermi level within 0.5 eV of the gap.", "Doping only moves the Fermi level in the static crystal's bands, which is crude at 10²¹ per cm³. Phonon drag and polarons are left out, and whether the crystal can be so doped or so heated isn't calculated.", "The remaining notes are on the crystal's structure and ground state.", "Without spin–orbit coupling, a narrow gap in r²SCAN+rVV10 of a compound of Sb, Te, Hg or Tl can be too wide as well as too narrow.", "With spin–orbit coupling a gap in r²SCAN+rVV10 is usually too narrow, so it needn't be nearer the real one than the gap without."], "caution": "Some of these results are doubtful; see the notes after them.", "values": {"net_doping_per_cm3": [1e+18, 1e+19, 1e+20, 1e+21], "seebeck_coefficient_microvolt_per_K": {"300 K": [467, 276, 112, 26], "600 K": [557, 368, 182, 49], "900 K": [148, 400, 230, 71]}, "seebeck_coefficient_with_scattering_by_density_of_states_microvolt_per_K": {"300 K": [392, 207, 71, -17], "600 K": [482, 303, 125, -13], "900 K": [-17, 320, 166, 3]}, "seebeck_coefficient_by_axis_microvolt_per_K": {"a": {"300 K": [489, 294, 116, 19], "600 K": [565, 375, 184, 37], "900 K": [199, 403, 227, 58]}, "b": {"300 K": [480, 286, 118, 36], "600 K": [567, 380, 193, 65], "900 K": [138, 414, 246, 90]}, "c": {"300 K": [448, 258, 105, 19], "600 K": [543, 355, 172, 40], "900 K": [120, 385, 218, 60]}}, "conductivity_over_relaxation_time_1e18_per_ohm_m_s": {"300 K": [0.044, 0.44, 4.1, 25], "600 K": [0.04, 0.39, 3.7, 23], "900 K": [0.096, 0.34, 3.1, 20]}, "conductivity_over_relaxation_time_by_axis_1e18_per_ohm_m_s": {"a": {"300 K": [0.033, 0.34, 3.6, 22], "600 K": [0.033, 0.33, 3.2, 19], "900 K": [0.077, 0.29, 2.7, 16]}, "b": {"300 K": [0.038, 0.38, 3.9, 29], "600 K": [0.037, 0.37, 3.6, 27], "900 K": [0.098, 0.34, 3.2, 23]}, "c": {"300 K": [0.062, 0.59, 4.9, 24], "600 K": [0.049, 0.48, 4.3, 22], "900 K": [0.11, 0.39, 3.5, 19]}}, "undoped_seebeck_coefficient_microvolt_per_K": {"300 K": -118, "600 K": -48, "900 K": -42}, "undoped_seebeck_coefficient_with_scattering_by_density_of_states_microvolt_per_K": {"300 K": -509, "600 K": -272, "900 K": -167}, "undoped_seebeck_coefficient_by_axis_microvolt_per_K": {"a": {"300 K": -140, "600 K": -4, "900 K": 18}, "b": {"300 K": -255, "600 K": -94, "900 K": -55}, "c": {"300 K": -1, "600 K": -39, "900 K": -69}}, "undoped_conductivity_over_relaxation_time_1e18_per_ohm_m_s": {"300 K": 3.5e-06, "600 K": 0.0059, "900 K": 0.092}, "undoped_conductivity_over_relaxation_time_by_axis_1e18_per_ohm_m_s": {"a": {"300 K": 2.7e-06, "600 K": 0.0047, "900 K": 0.072}, "b": {"300 K": 3.3e-06, "600 K": 0.006, "900 K": 0.096}, "c": {"300 K": 4.4e-06, "600 K": 0.007, "900 K": 0.11}}, "undoped_carriers_of_each_sign_per_cm3": {"300 K": 34000000000000.0, "600 K": 6.7e+16, "900 K": 1.3e+18}, "fermi_level_below_the_valence_band_top_eV": {"300 K": [-0.07, -0.01, 0.09, 0.33], "600 K": [-0.2, -0.08, 0.06, 0.31], "900 K": [-0.32, -0.19, 0.01, 0.28]}, "conductivity_mass_in_electron_masses": {"300 K": [0.64, 0.64, 0.68, 1.1], "600 K": [0.71, 0.72, 0.76, 1.2], "900 K": [0.85, 0.85, 0.9, 1.4]}, "seebeck_mass_in_electron_masses": {"300 K": [0.82, 0.84, 0.89, 0.86], "600 K": [0.87, 0.88, 0.89, 0.82], "900 K": [0.89, 0.89, 0.89, 0.82]}, "highest_power_factor_over_relaxation_time_1e10_W_per_m_K2_s": {"300 K": 5.3, "600 K": 13, "900 K": 18}, "doping_at_that_power_factor_per_cm3": {"300 K": 7e+19, "600 K": 2e+20, "900 K": 2e+20}, "seebeck_coefficient_at_that_power_factor_microvolt_per_K": {"300 K": 131, "600 K": 152, "900 K": 168}, "gap_of_these_bands_eV": 0.66}, "structure": {"cell": {"a": 20.419, "b": 6.906, "c": 13.525}, "sites": [["Sr", "8f", 0, 0.1888, 0.1466], ["Sr", "16g", 0.1758, 0.1968, 0.8702], ["Al", "8d", 0.4138, 0, 0], ["Sb", "8f", 0, 0.2126, 0.3929], ["Sb", "16g", 0.1605, 0.2114, 0.6223]], "relaxed_in": "r²SCAN+rVV10", "starting_structure": "a calculated one from the Materials Project"}, "ground_state": {"method": "r²SCAN+rVV10", "program": "dft", "energy_above_hull_meV_per_atom": 0, "magnetic_order": "none"}, "notes_on_the_results": {"notes": ["The undoped crystal's own electrons and holes change the coefficient by 10 μV/K or more up to 10¹⁹ per cm³ at 900 K, and the second set's often at heavier doping and lower temperature too. Those values hang on the gap, and on giving electrons and holes the same relaxation time. r²SCAN usually makes a gap too narrow. HSE06 gives these bands a gap of 0.83 eV.", "The bands have a gap of 0.66 eV, against a gap of 0.83 eV without spin–orbit coupling.", "The sums count the calculated bands' states within 1.2 eV of the band edges, with BoltzTraP2's limit on the Fermi function's argument (fd._FD_XMAX) set to 60. For the second set, our script finds the mean squared velocity at each energy in bins of 0.005 meV, on up to eight randomly shifted k-meshes.", "BoltzTraP2 interpolated the bands from 414 k-points that symmetry leaves distinct, and misses further points near the edges by about 1 meV. The crystal's lattice planes lie up to 13.5 Å apart, so each k-point near a band edge was put on a line of 16 across the zone, at right angles to those planes. As a check, the sums were repeated with lines of half as many, and with a Fourier series that is smoother from one line to the next, each time with other random shifts. That changes the given tables of Seebeck coefficients and conductivities by 4% or less, with a coefficient's size taken as at least 86 μV/K and at most 500.", "The undoped values hang on the gap, and the coefficient above all on the assumption that electrons and holes have the same relaxation time. At 300 and 600 K they hold only for a perfect crystal, since a real one's defects can outnumber so few carriers.", "The remaining notes are on the crystal's structure and ground state.", "The ground state's band edges weren't searched for again with spin–orbit coupling, so its gap with that may be too wide."]}, "run_times": {"this_property": ["r²SCAN single point, 2 runs (28 atoms): 23 s (12 k-points) and 37 s (48 k-points) on 4 vCPUs.", "r²SCAN single point with band energies, 2 runs (28 atoms, 45 k-points): 31 s (bands at 4 k-points) and 2.0 min (bands at 49 k-points) on 4 vCPUs.", "r²SCAN+SOC single point with band energies, 3 runs (28 atoms, 24 k-points): from 92 s (bands at 35 k-points) to 4.8 min (bands at 61 k-points) on 16 vCPUs (Intel Xeon), summing to 8.3 min.", "r²SCAN+SOC single point with band energies, 3 runs (28 atoms, 24 k-points): from 5.7 min to 11 min (both of those: bands at 110 k-points) on 16 vCPUs (Intel Xeon), summing to 26 min.", "BoltzTraP2, band interpolation and Boltzmann transport, 3 runs (28 atoms, 21 bands): from 7 s (218 irreducible k-points) to 11 s (414 irreducible k-points) on 4 vCPUs (AMD EPYC), summing to 28 s.", "Together these used 9.4 vCPU-hours."]}}